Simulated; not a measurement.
{"material": "amorphous Si₆₇N₃₃ at 2.591 g/cm³", "family": "covalent amorphous films", "design": {"base": "Si", "second": "N", "second_percent": 33, "third": null, "third_percent": 0, "fourth": null, "fourth_percent": 0, "packing": 98}, "nominal_atomic_percent": {"N": 33.0, "Si": 67.0}, "method": "Learned potentials (NEPs) cooled 6 melts of about 100 atoms (starting temperature 3100 to 3400 K) at 5.5 to 22 K/ps, at the design's density. Of several coolings of each, the amorphous one of lowest energy was annealed by the learned potential PET-MAD. The amorphous ones were 6 from NEP89. r²SCAN+rVV10 then relaxed each glass's atoms at 0 K. Springs hindered gas molecules from forming while it was hot, and where there is Si they also hinder any O from bonding to C or H. The density is an input. So fast a quench leaves far more dangling bonds than a real film has, and the composition may really crystallise or unmix. VASP then calculated the cells in r²SCAN+rVV10 at one k-point, without spin. A cell counts as relaxed if no force is over 0.15 eV/Å. A learned potential proposes how the ions follow a strain or a field, and directions in which it slides are pinned. That can leave one cell's modulus a fifth too high. The moduli are Voigt's averages, an upper bound. Neighbours are counted within 0.4 Å of the sum of their covalent radii but not across four-membered rings, and their means are over the atoms other than hydrogen. The mean bond length averages each kind of bond's median, and leaves out bonds to hydrogen. The formation energy is from the elements' crystals and molecules, whose runs had their own cutoff and k-meshes, with no correction. The electrons' responses are plain r²SCAN's. The spectrum is of independent electrons on a finer mesh, with the empty bands raised by HSE06's shift. The index is at 633 nm, from ε∞ in a finite field, with that spectrum's dispersion. A defect's absorption can pull a cell's index below √ε∞.", "check_against_measurements": {"summary": "Against measurements on deposited films, at their measured densities, this method's mean error, and its root-mean-square error in a change, were: Young's modulus 15% high and 31% (9 cases, and 4 with no value); index 31% high and 76% (10 cases, and 7 with no value); dielectric constant κ 4% low and 23% (13 cases, and 1 with no value). Over amorphous materials of all sorts, they were 1% high and 2% for 50 bond lengths, and 1% high and 13% for 53 coordination numbers. The index did no better than predicting no change. No formation energy or thermal conductivity was compared.", "properties": {"Young's modulus": {"bar": "missed, with an error in a change of 31%, against a bar of 22% and 143% for predicting no change", "least_change_taken_as_resolved": "37%"}, "dielectric constant κ": {"bar": "missed, with an error in a change of 23%, against a bar of 15% and 40% for predicting no change", "least_change_taken_as_resolved": "27%"}, "mean bond length": {"bar": "missed, with an error in a change of 2.7% among films, against a bar of 2% and 22% for predicting no change", "least_change_taken_as_resolved": "4%"}, "mean coordination number": {"bar": "missed, with an error in a change of 13% (15% among films), against a bar of 10% and 69% for predicting no change", "least_change_taken_as_resolved": "17%"}}, "failed": {"refractive index": "an error in a change of 76%, against a bar of 3.5% and 18% for predicting no change"}}, "density_g_per_cm3": {"mean": 2.591, "standard_error": 0.0, "cells": 6}, "youngs_modulus_gpa": {"mean": 166.564, "standard_error": 3.058, "cells": 6}, "refractive_index": {"mean": 3.353, "standard_error": 0.031, "cells": 2}, "static_dielectric_constant": {"mean": 12.443, "standard_error": 0.579, "cells": 2}, "mean_coordination": {"mean": 3.65, "standard_error": 0.018, "cells": 6}, "mean_bond_length_angstrom": {"mean": 2.035, "standard_error": 0.002, "cells": 6}, "formation_energy_ev_per_atom": {"mean": -0.461, "standard_error": 0.004, "cells": 6}, "pressure_gpa": {"mean": -2.045, "standard_error": 0.281, "cells": 6}, "reuss_lower_bound_on_youngs_modulus_gpa": 163.745, "neighbours": {"N": {"Si": {"number": 3.015, "median_distance_angstrom": 1.757}}, "Si": {"N": {"number": 1.485, "median_distance_angstrom": 1.757}, "Si": {"number": 2.478, "median_distance_angstrom": 2.368}}}, "notes_on_the_results": {"remarks": ["Cell 1 gave no response to a field. Its ε∞ was very uneven or far too large, as a level in the gap can make it, and is left out.", "Cell 4 gave no response to a field. Its ε∞ was very uneven or far too large, as a level in the gap can make it, and is left out.", "HSE06's highest filled and lowest empty levels at Γ, which may be a defect's, lie 0.46, 0.65, 0.81, 0.94 eV apart in the cells. It puts the six levels on each side of the gap 0.44 eV further apart, on average, than r²SCAN does.", "The cells' own indices are 3.383, 3.322.", "These cells' mean spectrum absorbs at the index's wavelength (α is about 90,000 cm⁻¹), so that figure is the real part."]}, "run_times": ["melt and quenches on learned NEPs in LAMMPS, and an anneal on PET-MAD-S 1.6, 6 runs (97 to 103 atoms): 5,457 to 7,201 s each on 4 vCPUs (AMD EPYC).", "r²SCAN+rVV10 relaxation in VASP, 6 runs (97 to 103 atoms): 247 to 1,250 s each on 16 vCPUs (AMD EPYC, Intel Xeon).", "r²SCAN response to a field in VASP, 4 runs (97 to 103 atoms): 639 to 3,418 s each on 16 vCPUs (AMD EPYC, Intel Xeon).", "r²SCAN response to a field in VASP (again, by damped steps, as the Born charges had missed their sum rule), 2 runs (97 atoms): 4,957 to 10,286 s each on 16 vCPUs (AMD EPYC).", "r²SCAN+rVV10 force constants in VASP, 4 runs (97 to 103 atoms): 548 to 2,031 s each on 16 vCPUs (AMD EPYC).", "r²SCAN+rVV10 elastic constants in VASP, 6 runs (97 to 103 atoms): 821 to 1,655 s each on 16 vCPUs (AMD EPYC).", "HSE06 levels in VASP, 4 runs (97 to 103 atoms): 109 to 131 s each on 16 vCPUs (AMD EPYC).", "r²SCAN optical spectrum in VASP, 4 runs (97 to 103 atoms): 415 to 876 s each on 16 vCPUs (AMD EPYC)."]}